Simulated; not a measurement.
{"formula": "Cs2S2O3·H2O", "space_group": "C2/m", "property": "electric field gradients and quadrupole couplings", "method": {"name": "r²SCAN", "program": "dft", "known_error": "In our tests on 74 crystals, 83 quadrupole couplings of various elements lay typically 10% from the measured ones, and within 25% four times in five, though small ones can be far off."}, "notes": ["The gradients are for atoms at rest. Vzz is the tensor's principal value of largest size. A coupling is the size of eQVzz/h, for the isotope's tabulated quadrupole moment Q (Stone, IAEA, INDC(NDS)-0833, 2021). A site's number counts its element's sites in the structure's order.", "Our tests had no ²H. Where water or a CH₃, NH₃ or NH₄ group turns, a measured coupling is an average, and can be far smaller.", "The remaining notes are on the crystal's structure and ground state.", "The gap in r²SCAN is typically 20 to 30% too narrow, by our tests."], "caution": "Some of these results are doubtful; see the notes after them.", "values": {"sites": {"Cs1": {"Vzz_1e21_V_per_m2": -4.83, "asymmetry": 0.85, "isotope": "133Cs", "quadrupole_coupling_size_MHz": 0.401, "highest_NQR_line_MHz": 0.079}, "Cs2": {"Vzz_1e21_V_per_m2": -1.8, "asymmetry": 0.59, "isotope": "133Cs", "quadrupole_coupling_size_MHz": 0.149, "highest_NQR_line_MHz": 0.031}, "H": {"Vzz_1e21_V_per_m2": 3.69, "asymmetry": 0.14, "isotope": "2H", "quadrupole_coupling_size_MHz": 0.255, "highest_NQR_line_MHz": 0.2}, "S1": {"Vzz_1e21_V_per_m2": 24.6, "asymmetry": 0.11, "isotope": "33S", "quadrupole_coupling_size_MHz": 41.3, "highest_NQR_line_MHz": 20.7}, "S2": {"Vzz_1e21_V_per_m2": -0.35, "asymmetry": 0.34, "isotope": "33S", "quadrupole_coupling_size_MHz": 0.586, "highest_NQR_line_MHz": 0.298}, "O1": {"Vzz_1e21_V_per_m2": -14.4, "asymmetry": 0.83, "Vzz_axis": "along c", "isotope": "17O", "quadrupole_coupling_size_MHz": 8.93, "highest_NQR_line_MHz": 2.43}, "O2": {"Vzz_1e21_V_per_m2": 13.1, "asymmetry": 0.04, "Vzz_axis": "towards a neighbouring S", "isotope": "17O", "quadrupole_coupling_size_MHz": 8.08, "highest_NQR_line_MHz": 2.42}, "O3": {"Vzz_1e21_V_per_m2": 12.9, "asymmetry": 0.05, "Vzz_axis": "towards a neighbouring S", "isotope": "17O", "quadrupole_coupling_size_MHz": 7.99, "highest_NQR_line_MHz": 2.4}}}, "structure": {"cell": {"a": 11.281, "b": 5.82, "c": 11.259, "beta": 95.15}, "sites": [["Cs", "4i", 0.1521, 0, 0.4215], ["Cs", "4i", 0.2289, 0, 0.8509], ["H", "8j", 0.0493, 0.1341, 0.1154], ["S", "4i", 0.4544, 0, 0.1296], ["S", "4i", 0.4665, 0, 0.3119], ["O", "4i", 0.1017, 0, 0.1206], ["O", "4i", 0.4055, 0, 0.6467], ["O", "8j", 0.0926, 0.2906, 0.6488]], "relaxed_in": "r²SCAN", "starting_structure": "a calculated one from the Materials Project"}, "ground_state": {"method": "r²SCAN", "program": "dft", "energy_above_hull_meV_per_atom": 28, "magnetic_order": "none"}, "notes_on_the_results": {"notes": ["By Löwdin's projections, O1's p orbital along the axis of Vzz holds 1.91 electrons, and the two across it 1.55 each on average; O2's p orbital along the axis of Vzz holds 1.43 electrons, and the two across it 1.76 each on average; O3's p orbital along the axis of Vzz holds 1.43 electrons, and the two across it 1.76 each on average. These counts move charge from anions to cations, so they compare only between sites with like neighbours, and to about 0.03 electron. In our tests such counts followed large changes of a gradient, but not always those of about 10%.", "Where the asymmetry is near 1, Vzz's sign and axis say little."]}, "run_times": {"this_property": ["r²SCAN single point with electric field gradients (20 atoms, 120 k-points): 7 s on 16 vCPUs (AMD EPYC).", "r²SCAN single point (20 atoms, 120 k-points): 11 s on 16 vCPUs (AMD EPYC).", "Together these used 4.8 vCPU-minutes."]}}